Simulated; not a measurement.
{"formula": "La3CoGaS7", "space_group": "P6_3", "property": "surface energy and band edges", "of": {"face": "(1 1 -2 0)", "termination": "La, with LaS at 0.66 Å beneath it as cut"}, "method": {"name": "r²SCAN on a slab", "program": "dft"}, "notes": ["The cut isn't flat, but goes round some atoms.", "The cut breaks 14.9 La–S (2.88 to 3.60 Å) bonds per nm², for the two new faces together.", "The slab is bare and stoichiometric. A learned potential (PET-OMat) chose its cut and starting positions, from which r²SCAN relaxed it.", "The remaining notes are on the crystal's structure and ground state.", "r²SCAN can choose the wrong magnetic order, or give one to a crystal that really has none."], "caution": "Some of these results are doubtful; see the notes after them.", "structure": {"cell": {"a": 10.185, "c": 6.088}, "sites": [["La", "6c", 0.143, 0.3736, 0], ["Co", "2a", 0, 0, 0.2938], ["Ga", "2b", "1/3", "2/3", 0.4202], ["S", "2b", "1/3", "2/3", 0.7873], ["S", "6c", 0.0882, 0.2261, 0.553], ["S", "6c", 0.098, 0.5788, 0.2744]], "relaxed_in": "r²SCAN", "starting_structure": "a measured one from the Crystallography Open Database", "slab": {"atoms": 96, "thickness_A": 20.4, "surface_cell": {"a": 6.09, "b": 17.64, "gamma": 90.0}}}, "values": {"surface_energy_J_per_m2": null, "ionisation_energy_eV": null, "electron_affinity_eV": null}, "ground_state": {"method": "r²SCAN", "program": "dft", "energy_above_hull_meV_per_atom": 3, "magnetic_order": "antiferromagnetic", "kind_of_order_is_decided_in_this_method": false}, "notes_on_the_results": {"notes": ["More than 3.5 Å below the face, neighbouring atoms move 0.5 Å against each other as the slab relaxes, so it may no longer be a piece of this crystal. So its figures are unreliable, and none is given as a value.", "The remaining notes are on the crystal's structure and ground state.", "The magnetic order is undecided, since the states that were compared may fill their orbitals differently.", "In its magnetic order, a distortion shifts atoms by up to 0.04 Å, which is averaged out in the structure that is given.", "Without a U, the gap in r²SCAN of a compound with moments on an open d shell can be several times too narrow."], "on_the_method": {"known_error": "None applies, since it gives no value."}}, "run_times": {"this_property": ["The learned potential PET-OMat, first guess at the structure, which DFT may not use (48 atoms): 9 s on 4 vCPUs (AMD EPYC).", "The learned potential PET-OMat, screening and relaxations of candidate slabs, 5 runs: from 1.8 min (at most 96 atoms, 1 face) to 8.2 min (at most 200 atoms, 7 faces) on 16 vCPUs (AMD EPYC), summing to 20 min.", "r²SCAN relaxation in a fixed cell, 8 runs (spin-polarised, cell with vacuum): from 1.8 min (48 atoms, 6 k-points, 6 steps) to 11 min (96 atoms, 12 k-points, 4 steps) on 16 vCPUs (Intel Xeon), summing to 60 min.", "r²SCAN relaxation in a fixed cell, 3 runs (144 atoms, spin-polarised, cell with vacuum): from 8.7 min (6 k-points, 7 steps) to 53 min (6 k-points, 18 steps) on 32 vCPUs (Intel Xeon), summing to 94 min.", "r²SCAN single point, 22 runs (spin-polarised): from 47 s (48 atoms, 16 k-points) to 23 min (144 atoms, 6 k-points, cell with vacuum) on 16 vCPUs (Intel Xeon), summing to 2.8 h.", "r²SCAN single point, 3 runs (144 atoms, spin-polarised, cell with vacuum): from 11 min (10 k-points) to 40 min (24 k-points) on 32 vCPUs (Intel Xeon), summing to 73 min.", "r²SCAN single point with band energies, 5 runs (spin-polarised): from 46 s (48 atoms, 6 k-points, bands at 1 k-point) to 40 min (144 atoms, 6 k-points, bands at 14 k-points, cell with vacuum) on 16 vCPUs (Intel Xeon), summing to 1.9 h.", "r²SCAN single point with band energies (144 atoms, 10 k-points, bands at 17 k-points, spin-polarised, cell with vacuum): 20 min on 32 vCPUs (Intel Xeon).", "HSE06 single point with band energies (48 atoms, 6 k-points, bands at 4 k-points, spin-polarised): 4.0 min on 32 vCPUs (AMD EPYC).", "HSE06 single point, 2 runs (48 atoms, 6 k-points, spin-polarised, cell with vacuum): 20 to 28 min each on 16 vCPUs (Intel Xeon).", "HSE06 single point, 3 runs (96 atoms, spin-polarised, cell with vacuum): from 10 min (2 k-points) to 17 min (3 k-points) on 32 vCPUs (Intel Xeon), summing to 42 min.", "Together these used 234 vCPU-hours.", "These runs were for 6 cuts of its faces together."]}}